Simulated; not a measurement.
{"formula": "NiAl6Si2", "space_group": "P-62m", "property": "Bader charges", "method": {"name": "r²SCAN, with Bader's analysis of the density", "program": "our DFT code", "known_error": "In our tests on over 100 crystals, our DFT code's and VASP's mean charges of an element differed by 0.01 e in the median, and by about 0.3 e at most, in perchlorates, where our DFT code's match a calculation with all the electrons."}, "notes": ["Sites are numbered by element in the order of the structure's list, and are given only where an element's atoms differ by 0.05 e or more.", "A Bader charge is not an oxidation state: in a salt it's usually smaller, and in an alloy it also counts how the atoms share the space.", "Our own script averages the atoms' charges, and gives any maximum of the density on a bond between two like atoms of a non-metal or metalloid to those atoms.", "Electrons between the atoms, as in an electride, count as an atom's unless the density has a maximum there."], "values": {"mean_charges_e": {"Ni": -4.16, "Al": 1.56, "Si": -2.59}, "charges_of_unlike_sites_e": {"Al1": 1.36, "Al2": 1.75}, "mean_basin_volumes_Å3": {"Ni": 28.8, "Al": 8.6, "Si": 28.2}}, "structure": {"cell": {"a": 6.521, "c": 3.715}, "sites": [["Ni", "1a", 0, 0, 0], ["Al", "3f", 0.3807, 0, 0], ["Al", "3g", 0.7544, 0, 0.5], ["Si", "2d", "1/3", "2/3", 0.5]], "relaxed_in": "r²SCAN", "starting_structure": "a calculated one from the Alexandria database"}, "ground_state": {"method": "r²SCAN", "program": "our DFT code", "energy_above_hull_meV_per_atom": 77, "magnetic_order": "none"}, "run_times": {"this_property": ["Our DFT code, r²SCAN single point with Bader charges (9 atoms, 832 k-points): 37 s on 4 vCPUs (AMD EPYC)."]}}